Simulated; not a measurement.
{"formula": "K3LiPa2S6", "space_group": "C2/m", "property": "magnetic ground state among collinear orders", "method": {"name": "r²SCAN+rVV10", "program": "dft", "known_error": "On compounds of Ce, Yb and the actinides in our tests, it told rightly whether a magnet has a net moment or is an antiferromagnet in 29 of 41, and gave moments to 30 of 43 that have no magnetic order. Its competing phases and elements may have used any of our builds. Put on one zero, their energies agreed within 0.13 meV per atom in nine of ten, but about one magnetic run in fifty ended in another state."}, "notes": ["The moments are spins alone, and a site's is that within a sphere whose radius is about 0.4 of its atom's shortest bond.", "The values with spin–orbit coupling rest on a further run, with no atom moved and the spins started along c. All the others leave it out.", "Few compounds of Pa have been made, so a missing competing phase is likelier than usual.", "A partly filled 5f shell has several states in r²SCAN, and a calculation can end in one that is up to 0.1 eV per atom above the lowest, with another gap and another ranking of the magnetic orders.", "The moments on protactinium are the spins alone, without the orbital moment, which opposes the spin and is usually as large or larger. The real moments on protactinium, and their order, may be quite different, or they may vanish.", "The fillings of the 5f orbitals in these states weren't compared, so some of the difference between them may not be a coupling of the spins.", "r²SCAN puts the filled 5f levels of protactinium too high and the empty ones too low, so the real gap may be much wider than r²SCAN's.", "With spin–orbit coupling a gap in r²SCAN+rVV10 is usually too narrow, so it needn't be nearer the real one than the gap without."], "caution": "Some of these results are doubtful; see the notes after them.", "values": {"magnetic_order": "antiferromagnetic", "kind_of_order_is_decided_in_this_method": true, "net_moment_μB_per_formula_unit": 0.0, "site_moments_μB": {"Pa": [0.92, -0.92]}, "with_spin_orbit": {"sizes_of_spin_moments_μB": {"Pa": 0.84}}, "without_it_on_the_same_k_points": {"sizes_of_spin_moments_μB": {"Pa": 0.92}}, "list_of_orders": [{"order": "spins opposed in all of the Pa–Pa pairs at 3.97 Å, all at 4.14 Å and none at 7.63 Å", "energy_meV_per_magnetic_atom": -92}, {"order": "the ground state's order (spins opposed in all of the Pa–Pa pairs at 3.97 Å, all at 4.14 Å and all at 7.63 Å)", "energy_meV_per_magnetic_atom": -92}, {"order": "spins opposed in half of the Pa–Pa pairs at 3.97 Å, all at 4.14 Å and half at 7.63 Å", "energy_meV_per_magnetic_atom": -91}, {"order": "spins opposed in all of the Pa–Pa pairs at 3.97 Å, none at 4.14 Å and none at 7.63 Å", "energy_meV_per_magnetic_atom": -91}, {"order": "parallel spins", "energy_meV_per_magnetic_atom": 0}]}, "structure": {"cell": {"a": 7.065, "b": 12.243, "c": 7.601, "beta": 107.89}, "sites": [["K", "2a", 0, 0, 0], ["K", "4g", 0, 0.3402, 0], ["Li", "2d", 0, 0.5, 0.5], ["Pa", "4h", 0, 0.1672, 0.5], ["S", "4i", 0.2235, 0, 0.7026], ["S", "8j", 0.2417, 0.3269, 0.7064]], "relaxed_in": "r²SCAN+rVV10", "starting_structure": "a calculated one from the Alexandria database"}, "ground_state": {"method": "r²SCAN+rVV10", "program": "dft", "energy_above_hull_meV_per_atom": 8}, "notes_on_the_results": {"notes": ["By their coarse meshes of k-points, the list's energies can be several meV off.", "Spins are opposed in all of the Pa–Pa pairs at 4.07 Å and in all at 4.09 Å. The spins form alternating (010) layers, 2.0 to 4.1 Å apart.", "This is the lowest state found from 11 collinear starts. The list's distances and energies, per Pa, are from rougher runs with fewer k-points, on the structure relaxed from parallel spins. With the two compared states relaxed and with the full k-points, this state lies 121 meV per Pa below parallel spins. The list leaves out further states, from −91 up."]}}